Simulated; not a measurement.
{"material": "Re(0001) on BN(0001) (layered boron nitride structure)", "family": "metal films on covalent crystals", "design": {"metal": "Re(0001)", "substrate": "hBN(0001)"}, "interface": "Re(0001) on BN(0001) (layered boron nitride structure)", "metal_structure": "hcp", "model": "A clean film on a clean face, at 0 K. It is strained to a common cell with at least six of its atoms to a layer, and never to a smaller one or a multiple of that, even where the two lattices match, so it usually meets the face at many different sites. The work of adhesion is the work to part them, or twice the metal's surface energy if that is less. The contact angle follows from it by the Young–Dupré equation.", "method": "r²SCAN+rVV10 with PAW at 450 eV, in the DFT code. The learned potential PET-MAD searched for the face's reconstruction and the film's placing, and DFT relaxed the lowest that it found, with the ceramic's lower half held and the film's outer layers rigid. There is no dipole correction. Each material's crystal and surface energy, and an insulator's band edges, were calculated once beforehand, and aren't among this design's timed runs.", "check_against_measurements": {"summary": "This method failed its check. The work of adhesion was compared with published wetting, mostly read at second hand. Nearly all is of liquid drops, whose works were divided by 0.78, the median ratio of the liquids' measured tensions to the calculated surface energies. On 27 pairs, changes were 0.65 J/m² off, where 0.45 was allowed and predicting none gives 0.61, and the values were 0.7 J/m² too high on average, perhaps because the measured faces were oxidised. Changes of metal on one crystal were 0.44 off, against 0.70, and changes of crystal 0.92, against 0.36. The angle was not scored, and the height and the barrier are unchecked. Only six of the listed crystals were compared, and no film of Sb, Bi or a compound.", "properties": {}}, "caution": "Some of these results are doubtful; see the notes after them.", "work_of_adhesion_J_per_m2": 0.58, "work_to_part_J_per_m2": 0.58, "work_to_part_before_sides_relax_J_per_m2": 0.87, "work_to_part_by_PET_MAD_J_per_m2": 0.23, "given_back_as_sides_relax_J_per_m2": {"film": 0.05, "ceramic": 0.25}, "contact_angle_degrees": 145, "metal_surface_energy_J_per_m2": 3.21, "ceramic_surface_energy_mean_of_both_faces_J_per_m2": 0.2, "first_layer_above_highest_ceramic_atom_angstrom": 2.34, "first_layer_to_nearest_ceramic_atom": {"Re–B": {"least_angstrom": 2.82, "mean_angstrom": 2.9, "film_atoms": 7, "film_atoms_near_the_least": 7, "near_means_within_angstrom": 0.35}, "Re–N": {"least_angstrom": 2.55, "mean_angstrom": 2.88, "film_atoms": 7, "film_atoms_near_the_least": 3, "near_means_within_angstrom": 0.35}}, "in_the_top_angstrom_of_a_cell_of_the_bare_face": "1 N and 1 B", "area_angstrom2": 48.7, "film_principal_strains": [0.0301, 0.0301], "angle_as_laid_between_film_shortest_in_plane_bond_and_face_shortest_repeat_degrees": 19.1, "k_mesh": [4, 4, 1], "electron_barrier_with_HSE06_edges_eV": 2.76, "ceramic_HSE06_gap_on_its_mesh_eV": 5.73, "barrier_range_over_the_middle_atoms_eV": 0.2, "barrier_definition": "The bulk's HSE06 conduction edge, lined up on the electrostatic potential at the slab's middle atoms, less the slab's r²SCAN+rVV10 Fermi level. The range is the span of those atoms' line-ups. That span is between single sites of a thin, relaxed slab, and isn't the mean's error. In 173 test designs the innermost atoms alone moved the mean by at most about 0.25 eV.", "bulk_HSE06_and_r2SCAN_edges_seconds_on_16_CPUs": 17, "structure_relaxed_by_PET_MAD": {"cell_angstrom": [[7.502, 0.0, 0.0], [-3.751, 6.497, 0.0], [0.0, 0.0, 30.612]], "elements": ["B", "B", "B", "B", "B", "B", "B", "B", "B", "N", "N", "N", "N", "N", "N", "N", "N", "N", "B", "B", "B", "B", "B", "B", "B", "B", "B", "N", "N", "N", "N", "N", "N", "N", "N", "N", "B", "B", "B", "B", "B", "B", "B", "B", "B", "N", "N", "N", "N", "N", "N", "N", "N", "N", "B", "B", "B", "B", "B", "B", "B", "B", "B", "N", "N", "N", "N", "N", "N", "N", "N", "N", "Re", "Re", "Re", "Re", "Re", "Re", "Re", "Re", "Re", "Re", "Re", "Re", "Re", "Re", "Re", "Re", "Re", "Re", "Re", "Re", "Re", "Re", "Re", "Re", "Re", "Re", "Re", "Re"], "positions_angstrom": [[1.26, 0.726, 5.502], [0.01, 2.892, 5.502], [-1.24, 5.057, 5.502], [3.761, 0.726, 5.502], [2.511, 2.892, 5.502], [1.26, 5.057, 5.502], [6.261, 0.726, 5.502], [5.011, 2.892, 5.502], [3.761, 5.057, 5.502], [0.01, 1.448, 5.5], [-1.24, 3.614, 5.5], [-2.49, 5.779, 5.5], [2.511, 1.448, 5.5], [1.26, 3.614, 5.5], [0.01, 5.779, 5.5], [5.011, 1.448, 5.5], [3.761, 3.614, 5.5], [2.511, 5.779, 5.5], [0.0, 1.444, 8.813], [-1.25, 3.609, 8.813], [-2.5, 5.775, 8.813], [2.5, 1.444, 8.813], [1.25, 3.609, 8.813], [-0.0, 5.775, 8.813], [5.001, 1.444, 8.813], [3.751, 3.609, 8.813], [2.5, 5.775, 8.813], [1.25, 0.722, 8.813], [0.0, 2.887, 8.813], [-1.25, 5.053, 8.813], [3.751, 0.722, 8.813], [2.5, 2.887, 8.813], [1.25, 5.053, 8.813], [6.251, 0.722, 8.813], [5.001, 2.887, 8.813], [3.751, 5.053, 8.813], [1.254, 0.731, 12.314], [0.003, 2.896, 12.314], [-1.247, 5.062, 12.312], [3.754, 0.731, 12.312], [2.504, 2.896, 12.314], [1.254, 5.062, 12.313], [6.255, 0.731, 12.313], [5.005, 2.896, 12.313], [3.754, 5.062, 12.314], [0.003, 1.453, 12.314], [-1.247, 3.618, 12.312], [-2.497, 5.784, 12.313], [2.504, 1.453, 12.313], [1.253, 3.618, 12.314], [0.003, 5.784, 12.31], [5.004, 1.453, 12.312], [3.754, 3.618, 12.314], [2.504, 5.784, 12.313], [0.035, 1.452, 16.027], [-1.216, 3.622, 16.478], [-2.496, 5.796, 16.152], [2.521, 1.446, 15.871], [1.284, 3.624, 16.023], [0.017, 5.794, 15.985], [5.03, 1.436, 16.029], [3.76, 3.59, 16.127], [2.51, 5.777, 15.911], [1.268, 0.728, 15.862], [0.052, 2.907, 16.184], [-1.243, 5.088, 16.207], [3.774, 0.732, 15.821], [2.527, 2.882, 15.86], [1.256, 5.069, 15.83], [6.292, 0.727, 15.894], [5.031, 2.866, 16.216], [3.742, 5.037, 16.076], [2.179, 11.81, 18.544], [3.677, 7.156, 18.628], [4.204, 9.846, 18.535], [8.53, 6.22, 18.605], [6.364, 8.104, 18.635], [6.94, 10.952, 18.573], [1.465, 9.058, 18.548], [2.623, 10.25, 20.64], [0.504, 12.115, 20.664], [4.762, 8.404, 20.681], [5.306, 11.16, 20.641], [6.914, 6.534, 20.674], [7.447, 9.341, 20.668], [2.068, 7.483, 20.667], [2.09, 11.803, 22.887], [3.697, 7.162, 22.887], [4.233, 9.947, 22.887], [8.52, 6.234, 22.887], [6.376, 8.091, 22.887], [6.912, 10.875, 22.887], [1.554, 9.019, 22.887], [2.626, 10.256, 25.112], [0.482, 12.112, 25.112], [4.769, 8.4, 25.112], [5.305, 11.184, 25.112], [6.912, 6.544, 25.112], [7.448, 9.328, 25.112], [2.09, 7.472, 25.112]]}, "structure_relaxed_by_DFT": {"cell_angstrom": [[7.502, 0.0, 0.0], [-3.751, 6.497, 0.0], [0.0, 0.0, 30.612]], "elements": ["B", "B", "B", "B", "B", "B", "B", "B", "B", "N", "N", "N", "N", "N", "N", "N", "N", "N", "B", "B", "B", "B", "B", "B", "B", "B", "B", "N", "N", "N", "N", "N", "N", "N", "N", "N", "B", "B", "B", "B", "B", "B", "B", "B", "B", "N", "N", "N", "N", "N", "N", "N", "N", "N", "B", "B", "B", "B", "B", "B", "B", "B", "B", "N", "N", "N", "N", "N", "N", "N", "N", "N", "Re", "Re", "Re", "Re", "Re", "Re", "Re", "Re", "Re", "Re", "Re", "Re", "Re", "Re", "Re", "Re", "Re", "Re", "Re", "Re", "Re", "Re", "Re", "Re", "Re", "Re", "Re", "Re"], "positions_angstrom": [[1.26, 0.726, 5.502], [0.01, 2.892, 5.502], [-1.24, 5.057, 5.502], [3.761, 0.726, 5.502], [2.511, 2.892, 5.502], [1.26, 5.057, 5.502], [6.261, 0.726, 5.502], [5.011, 2.892, 5.502], [3.761, 5.057, 5.502], [0.01, 1.448, 5.5], [-1.24, 3.614, 5.5], [-2.49, 5.779, 5.5], [2.511, 1.448, 5.5], [1.26, 3.614, 5.5], [0.01, 5.779, 5.5], [5.011, 1.448, 5.5], [3.761, 3.614, 5.5], [2.511, 5.779, 5.5], [0.0, 1.444, 8.813], [-1.25, 3.609, 8.813], [-2.5, 5.775, 8.813], [2.5, 1.444, 8.813], [1.25, 3.609, 8.813], [0.0, 5.775, 8.813], [5.001, 1.444, 8.813], [3.751, 3.609, 8.813], [2.5, 5.775, 8.813], [1.25, 0.722, 8.813], [0.0, 2.887, 8.813], [-1.25, 5.053, 8.813], [3.751, 0.722, 8.813], [2.5, 2.887, 8.813], [1.25, 5.053, 8.813], [6.251, 0.722, 8.813], [5.001, 2.887, 8.813], [3.751, 5.053, 8.813], [1.276, 0.748, 12.149], [0.026, 2.914, 12.155], [-1.224, 5.08, 12.155], [3.777, 0.748, 12.149], [2.527, 2.914, 12.149], [1.276, 5.08, 12.154], [6.278, 0.749, 12.152], [5.027, 2.914, 12.154], [3.777, 5.079, 12.153], [0.026, 1.471, 12.153], [-1.224, 3.636, 12.168], [-2.474, 5.801, 12.154], [2.527, 1.47, 12.146], [1.276, 3.636, 12.156], [0.026, 5.801, 12.155], [5.027, 1.47, 12.152], [3.777, 3.636, 12.153], [2.527, 5.801, 12.154], [0.079, 1.522, 15.515], [-1.185, 3.682, 15.929], [-2.456, 5.854, 15.538], [2.563, 1.516, 15.342], [1.328, 3.694, 15.526], [0.05, 5.857, 15.522], [5.068, 1.497, 15.541], [3.811, 3.663, 15.52], [2.563, 5.846, 15.401], [1.314, 0.796, 15.347], [0.09, 2.973, 15.705], [-1.211, 5.143, 15.719], [3.811, 0.794, 15.355], [2.566, 2.957, 15.346], [1.301, 5.143, 15.425], [6.337, 0.795, 15.43], [5.063, 2.93, 15.716], [3.803, 5.104, 15.432], [2.108, 11.771, 18.226], [3.617, 7.084, 18.3], [4.179, 9.802, 18.229], [8.492, 6.15, 18.297], [6.325, 8.023, 18.33], [6.865, 10.84, 18.298], [1.436, 8.988, 18.226], [2.576, 10.188, 20.283], [0.453, 12.051, 20.319], [4.711, 8.34, 20.328], [5.252, 11.097, 20.319], [6.86, 6.465, 20.327], [7.41, 9.264, 20.328], [2.025, 7.417, 20.321], [2.038, 11.745, 22.566], [3.645, 7.104, 22.566], [4.181, 9.889, 22.566], [8.468, 6.176, 22.566], [6.324, 8.033, 22.566], [6.86, 10.817, 22.566], [1.502, 8.961, 22.566], [2.574, 10.198, 24.791], [0.43, 12.054, 24.791], [4.717, 8.342, 24.791], [5.253, 11.126, 24.791], [6.86, 6.486, 24.791], [7.396, 9.27, 24.791], [2.038, 7.414, 24.791]]}, "notes_on_the_results": {"known_limit": "The work to part is the strained film's, while the metal's surface energy is the unstrained one. The contact angle, the cap on the work of adhesion and any interface energy therefore mix the two, and may be biased where the strain changes the film's area by over 5%, as it does in this cell. The size of that bias wasn't calculated. ", "warnings": ["The ceramic's top, from which the height is taken, is at its highest B, and 0.54 Å above the bare face's. Of the atoms in its outer 1 Å, 7 of 9 B have risen by 0.13 to 0.54 Å and 3 of 9 N have risen by 0.31 to 0.33 Å. The rest have kept their heights within 0.1 Å.", "The ceramic itself would cleave for less than the work of adhesion, at 0.40 J/m²."]}, "run_times": ["search of a film's placings with PET-MAD (100 atoms): 72 s on 16 vCPUs (AMD EPYC).", "r²SCAN+rVV10 relaxation of a slab, 5 runs (28 to 100 atoms): 52 to 493 s each on 16 vCPUs (Intel Xeon).", "r²SCAN+rVV10 levels of a slab (100 atoms): 39 s on 16 vCPUs (AMD EPYC)."]}